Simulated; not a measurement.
{"formula": "Sr2TiO(PO4)2", "space_group": "Cc", "property": "point defect", "of": {"defect": "O vacancy", "site": ["O", "4a", 0.0017, 0.2075, 0.0037]}, "method": {"name": "HSE06 supercell at one k-point, with the atoms held where r²SCAN left them after a search in PBEsol, and corrected for its size", "program": "VASP 6.6.1, with our DFT code for the band gap and the permittivities, and pydefect 0.10.1 for the correction", "known_error": "Seven anion vacancies' levels were 0.5 eV from measured ones on average."}, "notes": ["Charges from +2 to 0 were calculated, in a supercell of 84 atoms whose images lie 9.8 Å apart. There, at one mean-value k-point, away from Γ, VASP relaxed seven defect structures with PBEsol, and then, with r²SCAN, the best at each charge that the defect held. A relaxation stops, often at its first step in the second functional, once it is predicted to gain under 4 meV more in the first or 8 meV in the second, and that gain is counted. One that runs out of steps may have up to 50 meV left. The size correction (after Kumagai and Oba) uses a static permittivity of 12 to 22 by axis. Of three sites it is on the one that is lowest at a charge of +2, by 1.15 and 1.63 eV in PBEsol. Its other charges were started only there, and on another site its levels may differ. Of the nine sites that O has, only three were calculated.", "In such a compound of Ti, HSE06's gap may be too wide as well as too narrow, and the levels' depths err with it.", "The remaining notes are on the crystal's structure and ground state.", "In a wide-gap oxide of Ti, V, Nb, Ta, Mo or W, the gap in r²SCAN is typically 0 to 15% below the measured edge of absorption, by our tests."], "caution": "Some of these results are doubtful; see the notes after them.", "structure": {"cell": {"a": 7.376, "b": 15.866, "c": 6.767, "beta": 120.54}, "sites": [["Sr", "4a", -0.0018, 0.0444, -0.0021], ["Sr", "4a", 0, 0.3758, 0.5], ["Ti", "4a", 0.2342, 0.2474, 0.2357], ["P", "4a", -0.0007, 0.1626, 0.5003], ["P", "4a", -0.0006, 0.4236, 0.0001], ["O", "4a", 0.0017, 0.2075, 0.0037], ["O", "4a", 0.11, 0.1068, 0.7135], ["O", "4a", 0.1219, 0.3643, 0.214], ["O", "4a", 0.1563, 0.2224, 0.4769], ["O", "4a", 0.1628, 0.4769, 0.9858], ["O", "4a", 0.3371, 0.0233, 0.5168], ["O", "4a", 0.3433, 0.2771, 0.0221], ["O", "4a", 0.3774, 0.1349, 0.2853], ["O", "4a", 0.3889, 0.3935, 0.7876]], "relaxed_in": "r²SCAN", "starting_structure": "a calculated one from the Materials Project"}, "values": {"host_band_gap_eV": 4.54, "stable_charges": [2, 1, 0], "further_charges_may_be_stable": true, "transition_levels": [{"charges": "+2/+1", "above_valence_band_eV": 3.6, "below_conduction_band_eV": 0.94}, {"charges": "+1/0", "above_valence_band_eV": null, "below_conduction_band_eV": null}]}, "ground_state": {"method": "r²SCAN", "program": "our DFT code", "energy_above_hull_meV_per_atom": 0, "magnetic_order": "none"}, "notes_on_the_results": {"notes": ["VASP then ran HSE06 on two of the defect's structures and on the perfect cell, with the atoms held. Those are the states that were stable in r²SCAN or might become so, and the hybrid hasn't tested any other charge. The valence-band top is the perfect cell's highest level, moved by r²SCAN's step from its k-point to the true top, and the gap of 4.5 eV is HSE06's by our DFT code.", "As the Fermi level rises through the gap, the defect's charge goes from +2 to +1, then 0. (+2/+1) lies 3.60 eV above the valence-band top and 0.94 eV below the conduction-band bottom. (+1/0) isn't settled: at a charge of 0, a further electron may well be held like the one before it, but this method can't show by how much. It isn't known whether the defect can turn negative.", "Counting from the valence-band top, the study from r²SCAN's energies, in the same gap, has (+2/+1) at 3.33 eV; (+1/0) not settled. That study's energy at a charge of +1 isn't plain r²SCAN's, whose self-interaction tends to spread a carrier. The trapped electron's energy is taken from its orbital, as calculated in the same structure without that carrier.", "At a charge of +2, its 2 nearest Ti (at first 1.75 to 2.01 Å away) move about 0.3 Å outwards. At a charge of +1, with one unpaired electron and 93% of the atoms' spin on one Ti, its 2 nearest Ti (at first 1.75 to 2.01 Å away) move about 0.3 Å outwards.", "At a charge of +2, HSE06 leaves a force of 0.9 eV/Å, net of any in the perfect cell, on an atom, so that state might gain up to some tenths of an eV by relaxing. With self-interaction taken out, the study in r²SCAN traps an electron 1.21 eV from the conduction-band bottom, at a charge of +1. Methods can differ by half an eV or more on such a carrier, even on one structure."]}, "run_times": {"this_property": ["Our DFT code, r²SCAN single point (28 atoms, 36 k-points): 34 s on 4 vCPUs (Intel Xeon).", "Our DFT code, r²SCAN single point (28 atoms, 120 k-points): 10 s on 16 vCPUs (AMD EPYC).", "Our DFT code, HSE06 single point with band energies (28 atoms, 20 k-points, bands at 1 k-point): 56 s on 16 vCPUs (AMD EPYC).", "Our DFT code, r²SCAN single point with band energies (28 atoms, 60 k-points, bands at 4 k-points): 17 s on 16 vCPUs (Intel Xeon).", "Our DFT code, r²SCAN DFPT Γ-point phonons, permittivity and Born charges with their ground state (28 atoms, 36 k-points, further k-points of its own for the field's response): 4.5 min on 16 vCPUs (Intel Xeon).", "pydefect, finite-size charge corrections, 12 runs: 2 to 4 s each on 4 vCPUs, summing to 35 s.", "Its runs, timed or not, include those on the perfect crystal, and the semilocal search for the defect's structures."]}}